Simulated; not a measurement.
{"formula": "NbRhGe", "space_group": "F-43m", "property": "point defect", "of": {"defect": "C on Ge's site"}, "method": {"name": "HSE06 supercell at one k-point, with the atoms held where r²SCAN left them after a search in PBEsol, and corrected for its size", "program": "VASP 6.6.1, with our DFT code for the band gap and the permittivities, and pydefect 0.10.1 for the correction"}, "notes": ["An electron that might trap itself beside it wasn't sought. Only the nearest neighbours are listed, so longer bonds may be left out.", "The remaining notes are on the crystal's structure and ground state.", "In an intermetallic compound, boride, carbide or silicide of a transition metal, the gap in r²SCAN can be too wide as well as too narrow."], "caution": "Some of these results are doubtful; see the notes after them.", "values": {"host_band_gap_eV": 1.34, "stable_charges": [2, 0], "further_charges_may_be_stable": true, "transition_levels": [{"charges": "+2/0", "above_valence_band_eV": 0.13, "below_conduction_band_eV": 1.21}]}, "structure": {"cell": {"a": 5.94}, "sites": [["Nb", "4a", 0, 0, 0], ["Rh", "4c", 0.25, 0.25, 0.25], ["Ge", "4b", 0.5, 0.5, 0.5]], "relaxed_in": "r²SCAN", "starting_structure": "a guess, made by putting other elements into a known structure and scaling its cell"}, "ground_state": {"method": "r²SCAN", "program": "our DFT code", "energy_above_hull_meV_per_atom": 7, "magnetic_order": "none"}, "notes_on_the_results": {"notes": ["Charges from +2 to −2 were calculated, in a supercell of 48 atoms whose images lie 10.3 Å apart. There, at one mean-value k-point, away from Γ, VASP relaxed 16 defect structures with PBEsol, and then, with r²SCAN, the best at each charge that the defect held. A relaxation stops, often at its first step in the second functional, once it is predicted to gain under 4 meV more in the first or 8 meV in the second, and that gain is counted. One that runs out of steps may have up to 50 meV left. The size correction (after Kumagai and Oba) uses a static permittivity of 29.", "VASP then ran HSE06 on three of the defect's structures and on the perfect cell, with the atoms held. Those are the states that were stable in r²SCAN or might become so, and the hybrid hasn't tested any other charge. The valence-band top is the perfect cell's highest level, moved by r²SCAN's step from its k-point to the true top, and the gap of 1.3 eV is HSE06's by our DFT code.", "As the Fermi level rises through the gap, the defect's charge goes from +2 to 0. (+2/0) lies 0.13 eV above the valence-band top and 1.21 eV below the conduction-band bottom. It takes more than one electron at once, but there the charge +1 lies 0.04 eV higher, so near that a negative U isn't shown. No negative state was found to be stable in the gap.", "Counting from the valence-band top, the study from r²SCAN's energies, in the same gap, has (+2/0) at 0.17 eV. Not all of that study's levels are settled.", "At a charge of 0, it has 4 Rh at 2.49 Å and 6 Nb at 2.91 to 2.93 Å, where Ge had 4 Rh at 2.57 Å and 6 Nb at 2.97 Å. At a charge of +2, it has 3 Rh at 2.23 to 2.26 Å and 3 Nb at 2.59 to 2.63 Å, where Ge had 4 Rh at 2.57 Å and 6 Nb at 2.97 Å (of which 3 Nb are now 3.46 to 3.53 Å away and 1 Rh is now 3.32 Å away), and lies 0.7 Å off the site.", "This method has missed carriers that trap themselves on low-spin Co in its oxides, so it may miss one on Rh here, and a level near a band edge may in truth be deeper. That near the valence-band top, and at so high a charge, (+2/0) may not lie in the gap at all, given the error of the correction for the cell's size.", "The remaining notes are on the crystal's structure and ground state.", "The crystal lies 7 meV per atom above another structure of this formula, one from the Materials Project in space group Pnma."], "on_the_method": {"known_error": "This sort of defect wasn't checked systematically, but donors' levels deeper than 0.1 eV were 0.3 eV from measured ones on average, and anion vacancies' 0.5 eV."}}, "run_times": {"this_property": ["Our DFT code, r²SCAN single point (3 atoms, 6×6×6 k-mesh): 5 s on 4 vCPUs (Intel Xeon).", "Our DFT code, HSE06 single point with band energies (3 atoms, 7×7×7 k-mesh, bands at 3 k-points): 23 s on 16 vCPUs (Intel Xeon).", "Our DFT code, r²SCAN single point with band energies (3 atoms, 7×7×7 k-mesh, bands at 4 k-points): 6 s on 4 vCPUs (Intel Xeon).", "Our DFT code, r²SCAN DFPT Γ-point phonons, permittivity and Born charges with their ground state (3 atoms, 432 k-points, 1,024-point k-mesh for the density and further k-points of its own for the field's response): 32 s on 4 vCPUs (Intel Xeon).", "pydefect, finite-size charge corrections, 17 runs: 2 to 3 s each on 4 vCPUs (AMD EPYC), summing to 35 s.", "Its runs, timed or not, include those on the perfect crystal, and the semilocal search for the defect's structures."]}}